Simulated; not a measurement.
{"property": "hyperfine couplings of a paramagnetic defect, as ESR and ENDOR would see them", "host": "zinc-blende GaAs", "formula": "GaAs", "defect": "a vacancy of Ga next to an interstitial H", "symbol": "v_Ga–H_i", "charge": -1, "spin_S": "1/2", "method": "Every coupling is calculated by DFT, and not measured, in the plane-wave PAW program VASP 6.6.1 (a patched build), with the tensors as in Szász, Hornos, Marsman and Gali (Phys. Rev. B 88, 075202). Each is under its method's name: the screened hybrid HSE06; DD-PBE0, an unscreened hybrid with a share of 1/ε∞ = 0.086 of exact exchange (with ε∞ from r²SCAN in our DFT code); the meta-GGA r²SCAN; or the GGA PBEsol. With less exact exchange a trapped carrier tends to spread further. The cell has 216 sites, on r²SCAN's lattice from our DFT code, with one mean-value k-point, a cutoff of 400 eV and the PAW files As_GW, Ga_GW and H. The starting structure and the spin came from an earlier search over sites, shapes and spins, in r²SCAN and HSE06 in our DFT code. That state was first relaxed more tightly in HSE06 in that program. HSE06 relaxed it at that spin, aiming at forces under 0.05 eV/Å. Each method was then made self-consistent at that one structure and spin, from HSE06's orbitals. To show the one k-point's error, which is probably smaller in the hybrids, PBEsol was also run on a 2×2×2 Monkhorst–Pack mesh. It leaves out the frozen core's polarisation at As and Ga. No quadrupole coupling is given for Ga, as the field gradient there depends too much on the PAW file or on spin–orbit coupling. The calculation is scalar-relativistic, with no spin–orbit coupling, and so has no g shift and no orbital term. It has no vibrations either. Nuclear spins, moments and abundances are from EasySpin's table, after Stone (IAEA INDC(NDS)-0658 and 0650).", "lab_check": "For nuclei other than transition-metal guests' own, the method passed its check against 73 measured couplings of 45 centres: HSE06's median error in a coupling's size was 7%, with 65 within 30%. DD-PBE0's was 7%, r²SCAN's 10% and PBEsol's 19%. HSE06's median error in 16 measured quadrupole couplings' sizes was 8%, and 58 of 71 centres had the point group of their source's model. Signs weren't checked, and many of the measured values were read from abstracts or from others' tables. Another 8 measured centres have no finished calculation.", "known_error": "In tests in HSE06 on a few centres, the largest coupling of the atom with the most spin changed by up to 7% in a cell twice as large (5 centres, in SiC, AlN, Si₃N₄ and HfO₂), by up to 3% with a higher cutoff and finer grids (9 centres), and by under 1% when relaxed further (10). In the first two of those tests, weaker couplings changed by up to 11% and 6%. All of those were at the Γ point. For five more centres in smaller cells of InGaZnO₄, In₂O₃ and ZnO, three of them at a mean-value point, the higher cutoff and finer grids changed none by over 4%. In narrower gaps the spin reaches further, and the errors are larger: for Se⁺ in Si, in PBEsol, 512 sites on a mesh changed the nearest Si's coupling by about 20%, and a weaker one by over a factor of two. Each PAW file was tested on a few small radicals or free ions, against all-electron X2C in PySCF in the same functional, with the coupling's operator by our own code. Each isotope below has VASP's error in a for the worst test with s-like spin, and for the worst with pure p or d spin, whose a comes from polarisation alone, where there was such a test. Those errors are percentages of the all-electron HSE06 value, and a positive one lies on the side away from zero. With p or d spin, much of r²SCAN's and PBEsol's difference from HSE06 in a is this error in the core's treatment, so b and the atoms' spins compare the functionals more fairly. The field gradients weren't tested in that way. Quadrupole couplings of B, Zn, Ga, Ge and In may be somewhat off. Searching 61 defects again, with three times the random moves, found a lower state at 7 of their 183 stable charges (4%).", "definitions": "Couplings are for H = S·A·I, with the state's whole spin S, and include the sign of the isotope's magnetic moment. The isotropic part a is the contact term. The axial part b is half of the dipolar principal value of largest size, so an axial tensor has a + 2b along its axis and a − b across it. At g = 2, 28.0 MHz splits a line by 1 mT. Vzz is the electric field gradient's principal value of largest size, and η is |Vxx − Vyy|/|Vzz|. In the methods other than HSE06, b and Vzz are from the principal values whose axes lie nearest to HSE06's. An atom's spin is the net spin, in electrons, of all the space that is nearer to it than to any other atom, so a vacancy's is shared among its neighbours. The parts by angular momentum are those within its PAW sphere, which misses much of a diffuse orbital and can take in some of a neighbour's. Places are in Å from the defect's middle. They and the axes are in the Cartesian frame of the primitive cell below. A small v is a vacancy.", "notes": ["In PBEsol on the mesh a level is partly filled, or a filled one lies above an empty one, so there the state isn't a gapped ground state at this spin.", "The energy changes little in HSE06 as the spin is shared otherwise among its atoms, so a real centre may share it otherwise, or show an average."], "structure_in_HSE06": {"in_words": "One H lies between the sites, with 1 As at 1.51 Å. A 4-fold site of Ga is empty, 1.13 Å from the H.", "atoms_as_element_x_y_z_spin": ["H 0.32 -0.33 -0.33 0.02", "As 1.21 -1.19 -1.19 0.00", "As -1.55 1.62 -0.92 0.04", "As -1.55 -0.92 1.63 0.04", "As 1.08 1.76 1.76 0.52", "Ga -0.35 -2.54 -2.54 0.00", "Ga 2.54 0.36 -2.55 0.00", "Ga 2.54 -2.55 0.36 0.00"]}, "spin_on_all_atoms_by_element": {"HSE06": {"As": 0.87, "Ga": 0.11, "H": 0.02}, "DD-PBE0": {"As": 0.85, "Ga": 0.14, "H": 0.02}, "r²SCAN": {"As": 0.87, "Ga": 0.12, "H": 0.02}, "PBEsol": {"As": 0.83, "Ga": 0.16, "H": 0.01}, "PBEsol on the mesh": {"As": 0.82, "Ga": 0.16, "H": 0.01}}, "isotopes": {"¹H": {"I": "1/2", "γ/2π_MHz/T": 42.577, "natural_abundance_percent": 99.9885, "tests_on_radicals": {"with s-like spin": {"all_electron_a_in_HSE06_MHz": 1440, "VASP's_error_percent": {"HSE06": 0, "r²SCAN": 1, "PBEsol": 0}}}}, "⁷⁵As": {"I": "3/2", "γ/2π_MHz/T": 7.315, "Q_barn": 0.314, "natural_abundance_percent": 100.0, "tests_on_radicals": {"with s-like spin": {"all_electron_a_in_HSE06_MHz": 1127, "VASP's_error_percent": {"HSE06": 2, "r²SCAN": -3, "PBEsol": 3}}, "with pure p spin": {"all_electron_a_in_HSE06_MHz": -25.0, "VASP's_error_percent": {"HSE06": 43, "r²SCAN": 218, "PBEsol": -30}}, "VASP's_error_in_b_in_HSE06_percent": 1}}, "⁶⁹Ga": {"I": "3/2", "γ/2π_MHz/T": 10.248, "Q_barn": 0.171, "natural_abundance_percent": 60.108, "tests_on_radicals": {"with s-like spin": {"all_electron_a_in_HSE06_MHz": 1783, "VASP's_error_percent": {"HSE06": 1, "r²SCAN": -4, "PBEsol": 1}}, "with pure p spin": {"all_electron_a_in_HSE06_MHz": -310, "VASP's_error_percent": {"HSE06": 6, "r²SCAN": 39, "PBEsol": 2}}, "VASP's_error_in_b_in_HSE06_percent": 3}}}, "about_the_shells": "No symmetry was imposed on the runs. The approximate point group has those of the crystal's operations that keep the nearby atoms within 0.07 Å (0.2 Å in a flexible network, if its bonds match), and the main spins and their couplings within 15%, in HSE06 or on a mesh if one was run. Spins and tensors are averaged over it, since the supercell and its k-point often have less symmetry than the defect. Where they split like nuclei by more than that, the group found is too low. A shell is the nuclei of one element that lie about as far from the defect's middle and whose principal values match within about 5% of the largest, by symmetry or by chance. Its values are their mean, and its place, neighbours and axis are those of one of them. Only the defect's own atoms, those with the most spin and the most strongly coupled are given, and none that lies nearly as close to the defect's image in the next cell. The values are for one frozen structure, whose spin can be gathered on fewer atoms than ESR finds. A real centre that hops or tunnels between like distortions shows their average, and one on another of the host's sites may differ.", "approximate_point_group": "Cs", "shells": [{"nucleus": "¹H", "count": 1, "role": "the defect's own", "place_Å": "0.32 -0.33 -0.33", "from_the_nearest_atom_with_the_most_spin_Å": 3.05, "neighbours": "1 As at 1.51 Å", "spin_on_each_atom": {"HSE06": 0.02, "DD-PBE0": 0.017, "r²SCAN": 0.017, "PBEsol": 0.015, "PBEsol on the mesh": 0.015}, "isotropic_a_MHz": {"HSE06": 0.92, "DD-PBE0": 0.43, "r²SCAN": 1.02, "PBEsol": 0.23, "PBEsol on the mesh": -0.01}, "axial_b_MHz": {"HSE06": 2.1, "DD-PBE0": 1.61, "r²SCAN": 1.74, "PBEsol": 1.26, "PBEsol on the mesh": 1.05}, "principal_values_in_HSE06_MHz": [5.12, -1.46, -0.89], "axis_of_b_in_HSE06": "0.20 0.69 0.69"}, {"nucleus": "⁷⁵As", "count": 1, "role": "the one with the most spin in HSE06", "place_Å": "1.08 1.76 1.76", "neighbours": "3 Ga at 2.44 to 2.45 Å", "spin_on_each_atom": {"HSE06": 0.523, "DD-PBE0": 0.416, "r²SCAN": 0.45, "PBEsol": 0.327, "PBEsol on the mesh": 0.295}, "spin_in_its_sphere_in_HSE06": {"s": 0.017, "p": 0.267, "d": -0.001}, "isotropic_a_MHz": {"HSE06": 274, "DD-PBE0": 201, "r²SCAN": 240, "PBEsol": 182, "PBEsol on the mesh": 163}, "axial_b_MHz": {"HSE06": 178, "DD-PBE0": 142, "r²SCAN": 155, "PBEsol": 110, "PBEsol on the mesh": 97.9}, "principal_values_in_HSE06_MHz": [629, 96.4, 95.6], "axis_of_b_in_HSE06": "0.60 0.57 0.57", "quadrupole_coupling_eQVzz/h_MHz": {"HSE06": 99.5, "DD-PBE0": 59.2, "r²SCAN": 65.5, "PBEsol": 29.6, "PBEsol on the mesh": 20.5}, "η_in_HSE06": 0.16}, {"nucleus": "⁷⁵As", "count": 2, "place_Å": "-1.55 1.62 -0.92", "from_the_nearest_atom_with_the_most_spin_Å": 3.76, "neighbours": "3 Ga at 2.42 to 2.44 Å and 1 H at 2.77 Å", "spin_on_each_atom": {"HSE06": 0.039, "DD-PBE0": 0.045, "r²SCAN": 0.043, "PBEsol": 0.044, "PBEsol on the mesh": 0.056}, "spin_in_its_sphere_in_HSE06": {"s": 0.004, "p": 0.02}, "isotropic_a_MHz": {"HSE06": 97.6, "DD-PBE0": 86.7, "r²SCAN": 101, "PBEsol": 77.3, "PBEsol on the mesh": 94.5}, "axial_b_MHz": {"HSE06": 12.9, "DD-PBE0": 14.4, "r²SCAN": 14.1, "PBEsol": 13.7, "PBEsol on the mesh": 15.7}, "principal_values_in_HSE06_MHz": [123, 85.5, 84.1], "axis_of_b_in_HSE06": "0.71 -0.25 0.66", "quadrupole_coupling_eQVzz/h_MHz": {"HSE06": -52.6, "DD-PBE0": -47.2, "r²SCAN": -50.4, "PBEsol": -42.3, "PBEsol on the mesh": -40.5}, "η_in_HSE06": 0.22}, {"nucleus": "⁷⁵As", "count": 2, "place_Å": "3.92 1.74 4.57", "from_the_nearest_atom_with_the_most_spin_Å": 3.99, "neighbours": "4 Ga at 2.45 to 2.47 Å", "spin_on_each_atom": {"HSE06": 0.046, "DD-PBE0": 0.045, "r²SCAN": 0.046, "PBEsol": 0.042, "PBEsol on the mesh": 0.036}, "spin_in_its_sphere_in_HSE06": {"s": 0.002, "p": 0.026}, "isotropic_a_MHz": {"HSE06": 26.9, "DD-PBE0": 20.0, "r²SCAN": 29.4, "PBEsol": 21.0, "PBEsol on the mesh": 18.7}, "axial_b_MHz": {"HSE06": 18.4, "DD-PBE0": 17.7, "r²SCAN": 18.4, "PBEsol": 16.0, "PBEsol on the mesh": 13.8}, "principal_values_in_HSE06_MHz": [63.7, 8.95, 8.01], "axis_of_b_in_HSE06": "0.64 0.40 0.65", "quadrupole_coupling_eQVzz/h_MHz": {"HSE06": 12.6, "DD-PBE0": 10.5, "r²SCAN": 10.6, "PBEsol": 8.19, "PBEsol on the mesh": 6.5}, "η_in_HSE06": 0.45}, {"nucleus": "⁶⁹Ga", "count": 1, "place_Å": "-0.35 3.16 3.16", "from_the_nearest_atom_with_the_most_spin_Å": 2.44, "neighbours": "4 As at 2.44 to 2.47 Å", "spin_on_each_atom": {"HSE06": 0.009, "DD-PBE0": 0.009, "r²SCAN": 0.007, "PBEsol": 0.01, "PBEsol on the mesh": 0.009}, "spin_in_its_sphere_in_HSE06": {"s": -0.004, "p": -0.001, "d": 0.008}, "isotropic_a_MHz": {"HSE06": -56.2, "DD-PBE0": -40.7, "r²SCAN": -41.4, "PBEsol": -24.7, "PBEsol on the mesh": -22.3}, "axial_b_MHz": {"HSE06": 2.69, "DD-PBE0": 2.49, "r²SCAN": 2.27, "PBEsol": 2.19, "PBEsol on the mesh": 1.74}, "principal_values_in_HSE06_MHz": [-60.7, -57.1, -50.8], "axis_of_b_in_HSE06": "-0.39 0.65 0.65"}, {"nucleus": "⁷⁵As", "count": 1, "place_Å": "1.10 4.57 4.57", "from_the_nearest_atom_with_the_most_spin_Å": 3.98, "neighbours": "4 Ga at 2.45 to 2.47 Å", "spin_on_each_atom": {"HSE06": 0.042, "DD-PBE0": 0.041, "r²SCAN": 0.042, "PBEsol": 0.038, "PBEsol on the mesh": 0.032}, "spin_in_its_sphere_in_HSE06": {"s": 0.001, "p": 0.025}, "isotropic_a_MHz": {"HSE06": 20.9, "DD-PBE0": 15.0, "r²SCAN": 23.4, "PBEsol": 16.4, "PBEsol on the mesh": 15.3}, "axial_b_MHz": {"HSE06": 16.9, "DD-PBE0": 16.4, "r²SCAN": 17.0, "PBEsol": 14.9, "PBEsol on the mesh": 12.2}, "principal_values_in_HSE06_MHz": [54.8, 4.47, 3.46], "axis_of_b_in_HSE06": "0.39 0.65 0.65", "quadrupole_coupling_eQVzz/h_MHz": {"HSE06": 7.96, "DD-PBE0": 5.52, "r²SCAN": 5.87, "PBEsol": 2.61, "PBEsol on the mesh": 1.58}, "η_in_HSE06": 0.39}, {"nucleus": "⁶⁹Ga", "count": 2, "place_Å": "2.47 3.16 0.31", "from_the_nearest_atom_with_the_most_spin_Å": 2.45, "neighbours": "4 As at 2.45 to 2.47 Å", "spin_on_each_atom": {"HSE06": 0.017, "DD-PBE0": 0.017, "r²SCAN": 0.014, "PBEsol": 0.016, "PBEsol on the mesh": 0.016}, "spin_in_its_sphere_in_HSE06": {"s": -0.003, "p": 0.004, "d": 0.009}, "isotropic_a_MHz": {"HSE06": -42.6, "DD-PBE0": -28.0, "r²SCAN": -29.8, "PBEsol": -12.4, "PBEsol on the mesh": -12.1}, "axial_b_MHz": {"HSE06": 4.98, "DD-PBE0": 4.45, "r²SCAN": 4.33, "PBEsol": 3.79, "PBEsol on the mesh": 3.68}, "principal_values_in_HSE06_MHz": [-49.5, -45.8, -32.7], "axis_of_b_in_HSE06": "0.61 0.59 -0.53"}, {"nucleus": "⁶⁹Ga", "count": 2, "place_Å": "-3.07 -2.41 0.42", "from_the_nearest_atom_with_the_most_spin_Å": 6.03, "neighbours": "4 As at 2.45 to 2.48 Å", "spin_on_each_atom": {"HSE06": 0.016, "DD-PBE0": 0.017, "r²SCAN": 0.017, "PBEsol": 0.016, "PBEsol on the mesh": 0.015}, "spin_in_its_sphere_in_HSE06": {"s": 0.003, "p": 0.012, "d": 0.002}, "isotropic_a_MHz": {"HSE06": 36.8, "DD-PBE0": 31.7, "r²SCAN": 35.2, "PBEsol": 30.6, "PBEsol on the mesh": 26.8}, "axial_b_MHz": {"HSE06": 5.19, "DD-PBE0": 5.36, "r²SCAN": 5.59, "PBEsol": 4.97, "PBEsol on the mesh": 4.29}, "principal_values_in_HSE06_MHz": [47.1, 31.7, 31.4], "axis_of_b_in_HSE06": "0.55 0.56 0.62"}], "agreement_between_methods": {"about": "Each is against HSE06. The overlap is 1 − Σ|s − s′|/Σ(|s| + |s′|) over all atoms, and is 1 where their spins are the same. The counts and the mean are over the shells above that have a principal value of 5 MHz or more in HSE06, and the mean is of the changes' sizes, in the principal value whose axis lies nearest to that of HSE06's largest.", "DD-PBE0": {"overlap_of_the_atoms'_spins": 0.89, "shells_with_the_same_sign_of_a": "8 of 8", "same_strongest_shell": true, "mean_change_in_the_largest_principal_value_percent": 19}, "r²SCAN": {"overlap_of_the_atoms'_spins": 0.92, "shells_with_the_same_sign_of_a": "8 of 8", "same_strongest_shell": true, "mean_change_in_the_largest_principal_value_percent": 12}, "PBEsol": {"overlap_of_the_atoms'_spins": 0.79, "shells_with_the_same_sign_of_a": "8 of 8", "same_strongest_shell": true, "mean_change_in_the_largest_principal_value_percent": 33}}, "host_crystal": {"space_group": "F-43m", "primitive_cell_Å": ["2.8340 -2.8341 0.0000", "-2.8340 0.0000 -2.8340", "2.8340 2.8341 0.0000"], "supercell_matrix": [[3, 6, 3], [3, 0, 3], [3, 0, -3]], "nearest_image_Å": 17}, "run_times": ["a rough start in PBEsol or PBEsol+U, an HSE06 relaxation, and the couplings in HSE06 and then in the three other methods, and in PBEsol on a mesh, in VASP (216 atoms): 9,220 s on 32 vCPUs (Intel Xeon)."]}